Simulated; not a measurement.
{"formula": "Ac2MnIrO8", "space_group": "P-1", "property": "Bader charges", "method": {"name": "r²SCAN+U (U = 1.7 eV on Mn), with Bader's analysis of the density", "program": "our DFT code", "known_error": "In our tests on over 100 crystals, our DFT code's and VASP's mean charges of an element differed by 0.01 e in the median, and by about 0.3 e at most, in perchlorates, where our DFT code's match a calculation with all the electrons."}, "notes": ["Sites are numbered by element in the order of the structure's list, and are given only where an element's atoms differ by 0.05 e or more.", "A Bader charge is not an oxidation state: in a salt it's usually smaller, and in an alloy it also counts how the atoms share the space.", "Our own script averages the atoms' charges, and gives any maximum of the density on a bond between two like atoms of a non-metal or metalloid to those atoms.", "The values leave out spin–orbit coupling.", "The remaining notes are on the crystal's structure and ground state.", "The ground state's two gaps alone don't show whether spin–orbit coupling has inverted the bands.", "The magnetic orders were compared without spin–orbit coupling, which is strong on Ir, and can change which is lowest.", "r²SCAN+U can choose the wrong magnetic order, or give one to a crystal that really has none."], "caution": "The crystal's structure or ground state is in some doubt; see the notes after the results.", "values": {"mean_charges_e": {"Mn": 1.96, "Ac": 2.34, "Ir": 2.22, "O": -1.11}, "charges_of_unlike_sites_e": {"O1": -1.26, "O2": -1.02, "O3": -1.12, "O4": -1.04}, "mean_basin_volumes_Å3": {"Mn": 6.7, "Ac": 21.9, "Ir": 11.4, "O": 14.1}}, "structure": {"cell": {"a": 5.249, "b": 5.949, "c": 6.306, "alpha": 77.66, "beta": 68.28, "gamma": 76.9}, "sites": [["Mn", "1a", 0, 0, 0], ["Ac", "2i", 0.3685, 0.8232, 0.3436], ["Ir", "1c", 0, 0.5, 0], ["O", "2i", 0.1968, 0.0383, 0.6754], ["O", "2i", 0.2105, 0.7003, 0.0518], ["O", "2i", 0.2263, 0.1805, 0.0508], ["O", "2i", 0.2256, 0.5199, 0.6927]], "relaxed_in": "r²SCAN+U (U = 1.7 eV on Mn)", "starting_structure": "a calculated one from the Alexandria database"}, "ground_state": {"method": "r²SCAN+U", "program": "our DFT code", "energy_above_hull_meV_per_atom": 67, "magnetic_order": "antiferromagnetic", "kind_of_order_is_decided_in_this_method": false}, "notes_on_the_results": {"notes": ["The remaining notes are on the crystal's structure and ground state.", "The magnetic order is undecided, since the lowest states are too close to rank with confidence.", "The crystal has moments on Ir, which has no U, and in our tests on such compounds so narrow a gap in r²SCAN+U was typically a seventh of HSE06's."]}, "run_times": {"this_property": ["Our DFT code, r²SCAN+U single point with Bader charges (24 atoms, 280 k-points, spin-polarised): 3.8 min on 16 vCPUs (Intel Xeon)."]}}